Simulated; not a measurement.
{"formula": "NaSmSe2", "space_group": "R-3m", "property": "electronic permittivity and Born charges", "method": {"name": "HSE06 perturbation theory, with the ions held, on the structure from r²SCAN+rVV10", "program": "our DFT code", "known_error": "In our tests of HSE06 on 19 crystals without moments, the electronic permittivity was typically 2% from the measured one, and at worst 35% too low, but no tested crystal had 4f in the core."}, "notes": ["The indices and the reflectance, at normal incidence, hold well below the gap and above the vibrations, and the polarisability is by Clausius and Mossotti's relation. A single permittivity is a mean over directions, and the single index and the reflectance follow from the mean electronic permittivity. The principal indices are listed lowest first, and the birefringence is their spread.", "Tensors have x along a and y in the plane of a and b, and a Born tensor is that of the atom at its site's listed position, with a row for each direction of the field.", "The structure's stability wasn't tested in HSE06.", "The remaining notes are on the crystal's structure and ground state.", "Sm is calculated as trivalent, with its 4f electrons held in the core, so their moment and levels are left out. Its PAW file is pslibrary's, regenerated with an added f projector that was set by agreement with VASP.", "Sm's empty 4f level may really lie below the conduction band, and narrow the gap.", "The gap in r²SCAN+rVV10 is usually too narrow, unless a real 4f level lies inside it."], "caution": "Some of these results are doubtful; see the notes after them.", "values": {"electronic_permittivity": 5.43, "refractive_index": 2.33, "principal_refractive_indices": [2.143, 2.418, 2.418], "birefringence": 0.275, "reflectance_below_the_gap": 0.159, "electronic_polarisability_Å3_per_formula_unit": 14.9, "electronic_permittivity_tensor": [[5.85, 0, 0], [0, 5.85, 0], [0, 0, 4.59]], "born_charges_e": [{"site": "Na", "mean": 1.3, "tensor": [[1.11, 0, 0], [0, 1.11, 0], [0, 0, 1.66]]}, {"site": "Sm", "mean": 3.6, "tensor": [[4.35, 0, 0], [0, 4.35, 0], [0, 0, 2.1]]}, {"site": "Se", "mean": -2.45, "tensor": [[-2.73, 0, 0], [0, -2.73, 0], [0, 0, -1.88]]}]}, "structure": {"cell": {"a": 4.191, "c": 20.617}, "sites": [["Na", "3a", 0, 0, 0], ["Sm", "3b", 0, 0, 0.5], ["Se", "6c", 0, 0, 0.2458]], "relaxed_in": "r²SCAN+rVV10", "starting_structure": "a calculated one from the Materials Project"}, "ground_state": {"method": "r²SCAN+rVV10", "program": "our DFT code", "energy_above_hull_meV_per_atom": 0, "magnetic_order_without_4f_moments": "none"}, "notes_on_the_results": {"notes": ["The field's k-mesh was a little too coarse. So HSE06's response is corrected by two thirds of the change that r²SCAN shows from that mesh to a converged one, since HSE06's electronic permittivity changed by about that share in our tests. Uncorrected, the mean electronic permittivity is 5.28.", "The remaining notes are on the crystal's structure and ground state.", "An estimate puts this formula's other structure higher. It rests on a stored DFT result in VASP's r²SCAN+rVV10, shifted by a fit to the scale of our DFT code's r²SCAN+rVV10. Only the shift depends on a structure that a learned potential relaxed."]}, "run_times": {"this_property": ["Our DFT code, HSE06 single point (4 atoms, 49 k-points): 13 s on 16 vCPUs (Intel Xeon).", "Our DFT code, HSE06 DFPT permittivity and Born charges with their ground state (4 atoms, 49 k-points): 2.0 min on 16 vCPUs (AMD EPYC).", "Our DFT code, r²SCAN DFPT permittivity and Born charges with their ground state, 2 runs (4 atoms): 18 s (49 k-points) and 3.4 min (196 k-points, 256-point k-mesh for the field's response in a reduced basis, 1,944-point k-mesh for the sum of the electric susceptibility) on 4 vCPUs (AMD EPYC).", "Together these used 50 vCPU-minutes."]}}